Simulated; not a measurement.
{"formula": "La2MgPd5", "space_group": "I4mm", "property": "relaxed structure and formation energy", "method": {"name": "r²SCAN", "program": "dft", "known_error": "On alloys and other crystals with few anions or none in our tests, it missed measured formation enthalpies by 0.05 eV per atom and volumes by 1.5% on average. Its competing phases and elements may have used any of our builds. Put on one zero, their energies agreed within 0.13 meV per atom in nine of ten, but about one magnetic run in fifty ended in another state."}, "notes": ["A learned potential took the relaxation's first steps, and DFT finished it. No distortion of lower symmetry was looked for, except any that an order of spins or orbitals brings, so the crystal may be unstable against one.", "The hull is built from a list of measured and predicted phases of these elements, in the same method. Most of those were relaxed by a learned potential and then loosely by DFT, which in a few left the potential's cell as it was.", "In our tests the cohesive energies of 22 transition metals missed by 0.4 eV per atom on average, and a compound carries its elements' errors in proportion.", "The states at the Fermi level are averaged over about 0.1 eV.", "A label such as Pd1 counts that element's sites, in the structure's order.", "The formation energy is relative to double hcp La, hcp Mg and fcc Pd (ferromagnetic in r²SCAN, unlike the real metal; the moments lower that metal by about 10 meV per Pd atom).", "Our list of phases has no other structure of this formula, so none was compared."], "values": {"formation_energy_eV_per_atom": -0.718, "energy_above_hull_meV_per_atom": 106, "cohesive_energy_eV_per_atom": 4.48, "band_gap_eV": 0.0, "states_at_fermi_level_per_eV_per_atom": 0.43, "unenhanced_sommerfeld_coefficient_mJ_per_K2_per_mol_of_atoms": 1.0, "density_g_per_cm3": 8.49, "volume_Å3_per_atom": 20.39, "magnetic_order": "none", "dimensions_of_bonding": 3, "is_polar": true, "nearest_neighbours_Å": {"Mg–Pd": 2.62, "La–Pd": 2.97}, "neighbours": {"La": "10 Pd (4 at 2.97, 4 at 3.09 and 2 at 3.19 Å) and 2 Mg at 3.50 Å", "Mg": "5 Pd (1 at 2.62 and 4 at 2.63 Å) and 4 La at 3.50 Å", "Pd1": "1 Mg at 2.62 Å, 8 Pd (4 at 2.84 and 4 at 3.21 Å) and 4 La at 3.19 Å", "Pd2": "1 Mg at 2.63 Å, 4 Pd (2 at 2.78, 1 at 2.84 and 1 at 3.21 Å) and 4 La (2 at 2.97 and 2 at 3.09 Å)"}, "lowest_mixture_of_other_formulas": [{"formula": "La3Pd5", "space_group": "Fdd2", "share_of_atoms": 0.5, "formation_energy_eV_per_atom": -0.879, "structure_is_by_analogy": true}, {"formula": "LaPd3", "space_group": "Pm-3m", "share_of_atoms": 0.25, "formation_energy_eV_per_atom": -0.82, "structure_is_from": "the Materials Project"}, {"formula": "MgPd", "space_group": "Pm-3m", "share_of_atoms": 0.25, "formation_energy_eV_per_atom": -0.717, "structure_is_from": "the Materials Project"}], "energy_above_that_mixture_meV_per_atom": 106}, "structure": {"cell": {"a": 6.381, "c": 8.011}, "sites": [["La", "4b", 0, 0.5, 0], ["Mg", "2a", 0, 0, 0.1787], ["Pd", "2a", 0, 0, 0.506], ["Pd", "8c", 0.2181, 0.2181, 0.7609]], "relaxed_in": "r²SCAN", "before_relaxation": {"source": "a calculated one from the Alexandria database", "space_group": "I4mm", "cell": {"a": 6.42, "c": 7.964}, "sites": [["La", "4b", 0, 0.5, 0], ["Mg", "2a", 0, 0, 0.1595], ["Pd", "2a", 0, 0, 0.4977], ["Pd", "8c", 0.2199, 0.2199, 0.7602]]}}, "notes_on_the_results": {"notes": ["No lower state came from starting with parallel spins."]}, "run_times": {"relaxation_and_ground_state": ["The learned potential PET-MAD, first guess at the structure, which DFT may not use (8 atoms): 15 s on 4 vCPUs (AMD EPYC).", "r²SCAN single point, 5 runs (8 atoms): from 9 s (192 k-points, light settings) to 15 s (192 k-points, spin-polarised, light settings) on 4 vCPUs (AMD EPYC), summing to 60 s.", "r²SCAN relaxation (8 atoms, 6×6×6 k-mesh, 6 steps): 21 s on 4 vCPUs (AMD EPYC).", "r²SCAN relaxation (8 atoms, 8×8×8 k-mesh, 4 steps): 11 s on 16 vCPUs (AMD EPYC).", "r²SCAN single point with band energies (8 atoms, 7×7×7 k-mesh, bands at 145 k-points): 17 s on 16 vCPUs (AMD EPYC).", "Together these used 14 vCPU-minutes."]}}